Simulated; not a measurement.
{"formula": "RaNi3V2O8(OH)2", "space_group": "R-3m", "property": "refractive index and optical absorption", "method": {"name": "r²SCAN+U by independent particles, moved to HSE06's gap, without excitons, local fields, phonons or spin–orbit coupling", "program": "dft", "known_error": "We have no test on magnets, and in our tests on 54 other crystals with direct gaps over 1.2 eV, it missed the refractive index measured below the gap by 3% on average."}, "notes": ["In a magnet one shift for all transitions is crude, and those within an ion's own shell, which colour many such crystals, are missing. Its magnetic order, with its orbitals, has less symmetry than the given structure, and so adds to any difference between polarisations. Domains, or warmth, would average that part out.", "The onsets share the error of HSE06's gap. In our tests on 44 magnetic insulators of 3d metals, HSE06 missed the measured gap, mostly an edge of absorption, by 0.7 eV on average, and was usually too wide.", "The remaining notes are on the crystal's structure and ground state.", "Nearly all the compounds of Ra from which the hull is built are copies of like elements' compounds, so a missing competing phase is likelier than usual.", "In our tests on oxides of divalent Mn or Ni, the gap in r²SCAN with a U was mostly too narrow, by up to 1.8 eV.", "r²SCAN+U can choose the wrong magnetic order, or give one to a crystal that really has none."], "caution": "Some of these results are doubtful; see the notes after them.", "structure": {"cell": {"a": 5.882, "c": 21.195}, "sites": [["Ra", "3a", 0, 0, 0], ["Ni", "9d", 0.5, 0, 0.5], ["V", "6c", 0, 0, 0.4167], ["O", "6c", 0, 0, 0.2126], ["O", "6c", 0, 0, 0.3381], ["O", "18h", 0.1625, 0.8375, 0.5578], ["H", "6c", 0, 0, 0.2589]], "relaxed_in": "r²SCAN+U (U = 2.4 eV on Ni and 1 eV on V)", "starting_structure": "a guess, made by putting other elements into another crystal's structure, with its cell estimated from like compounds, by learned potentials and a fit to DFT's volumes"}, "values": {"refractive_index_at_long_wavelengths": 2.01, "electronic_permittivity": 4.03, "refractive_index_at_589_nm": 2.06, "refractive_index_at_589_nm_by_polarisation": {"across c": 2.05, "along c": 2.09}, "birefringence_at_long_wavelengths": 0.046, "birefringence_at_589_nm": 0.043, "abbe_number": 25, "onset_of_direct_absorption_at_1_per_μm_eV": 4.02, "onset_above_band_gap_eV": 0.12, "onset_of_direct_absorption_at_10_per_μm_eV": 4.7, "direct_absorption_at_589_nm_per_μm": 0, "efficiency_of_an_ideal_solar_cell_0.5_μm_thick_by_direct_absorption_percent": 0.0}, "ground_state": {"method": "r²SCAN+U", "program": "dft", "energy_above_hull_meV_per_atom": 0, "magnetic_order": "antiferromagnetic"}, "notes_on_the_results": {"notes": ["Every transition is moved up by 1.10 eV, which makes the least direct gap 3.92 eV, as in HSE06. That is also its band gap, to within 0.02 eV.", "The transition across r²SCAN+U's least direct gap is weak: its Kane energy 2|p|²/m is 0.01 eV, as a mean over polarisations (0.02 across c and 0.00 along c). The first transition at that point whose mean Kane energy is 1 eV or more lies 2.91 eV higher.", "Some polarisation reaches 1 per μm at 3.95 eV, and at 4.12 eV all of them do, a spread of 0.17 eV. By axis, it is first reached at 3.97 eV across c and 4.12 eV along c.", "Up to 11 eV, the mean ε₂, smoothed by 0.1 eV, has peaks of 4.3 at 7.2 eV and 4.9 at 8.6 eV.", "The order of its spins splits polarisations that the given structure makes alike, so the spread of the onsets is unsure, and the birefringence may owe something to that order.", "The remaining notes are on the crystal's structure and ground state.", "The crystal's relaxation began in space group C2/m with 18 atoms in the primitive cell, and ended within 0.03 Å of the higher symmetry of space group R-3m."]}, "run_times": {"this_property": ["HSE06 single point with band energies (36 atoms, 12 k-points, bands at 3 k-points, spin-polarised): 95 s on 32 vCPUs (AMD EPYC).", "r²SCAN+U single point with independent-particle optics, 2 runs (36 atoms, 100 k-points, spin-polarised): 3.1 min (1 k-point for the optics, 114 empty bands) and 71 min (157 empty bands, k·p interpolation between the k-points) on 16 vCPUs (Intel Xeon).", "Together these used 21 vCPU-hours."]}}